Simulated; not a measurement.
{"formula": "Ti8Bi", "space_group": "I4/mmm", "property": "magnetic ground state among collinear orders", "method": {"name": "r²SCAN", "program": "dft", "known_error": "On metals with no moment on V to Ni or in an f shell in our tests, it told rightly whether a magnet has a net moment or is an antiferromagnet in 4 of 7, gave moments to 7 of 18 that have no magnetic order, and made weak magnets' moments several times too large. Its competing phases and elements may have used any of our builds. Put on one zero, their energies agreed within 0.13 meV per atom in nine of ten, but about one magnetic run in fifty ended in another state."}, "notes": ["The values leave out spin–orbit coupling."], "values": {"magnetic_order": "none", "kind_of_order_is_decided_in_this_method": true, "net_moment_μB_per_formula_unit": 0.0}, "structure": {"cell": {"a": 9.209, "c": 3.829}, "sites": [["Ti", "8h", 0.3248, 0.3248, 0], ["Ti", "8i", 0.342, 0, 0], ["Bi", "2a", 0, 0, 0]], "relaxed_in": "r²SCAN", "starting_structure": "a calculated one from the Alexandria database"}, "ground_state": {"method": "r²SCAN", "program": "dft", "energy_above_hull_meV_per_atom": 28}, "notes_on_the_results": {"notes": ["No lower state came from starting with parallel or opposed spins."]}}